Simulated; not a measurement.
{"formula": "In7AlP8", "space_group": "F-43m", "property": "point defect", "of": {"defect": "P on In's site", "site": ["In", "4a", 0, 0, 0]}, "method": {"name": "HSE06 supercell at one k-point, with the atoms held where r²SCAN+rVV10 left them after a search in PBEsol, and corrected for its size", "program": "VASP 6.6.1, with our DFT code for the band gap and the permittivities, and pydefect 0.10.1 for the correction", "known_error": "This sort of defect wasn't checked systematically, but donors' levels deeper than 0.1 eV were 0.3 eV from measured ones on average, and anion vacancies' 0.5 eV."}, "notes": ["Only the nearest neighbours are listed, so longer bonds may be left out.", "The remaining notes are on the crystal's structure and ground state.", "The gap in r²SCAN+rVV10 is typically 20 to 30% too narrow, by our tests."], "caution": "Some of these results are doubtful; see the notes after them.", "structure": {"cell": {"a": 11.663}, "sites": [["In", "4a", 0, 0, 0], ["In", "24g", 0.0006, 0.25, 0.25], ["Al", "4b", 0.5, 0.5, 0.5], ["P", "16e", 0.3806, 0.3806, 0.3806], ["P", "16e", 0.875, 0.875, 0.875]], "relaxed_in": "r²SCAN+rVV10", "starting_structure": "an ordered model of a disordered alloy, made by putting other elements into a structure from the Materials Project or the Crystallography Open Database and relaxing it with the learned potential PET-OMat"}, "values": {"host_band_gap_eV": 1.7, "stable_charges": [2, 1, 0], "further_charges_may_be_stable": true, "transition_levels": [{"charges": "+2/+1", "above_valence_band_eV": 1.11, "below_conduction_band_eV": 0.59}, {"charges": "+1/0", "above_valence_band_eV": 1.31, "below_conduction_band_eV": 0.39}]}, "ground_state": {"method": "r²SCAN+rVV10", "program": "our DFT code", "energy_above_hull_meV_per_atom": 9, "magnetic_order": "none"}, "notes_on_the_results": {"notes": ["Charges from +2 to 0 were calculated, in a supercell of 64 atoms whose images lie 11.7 Å apart. There, at one mean-value k-point, away from Γ, VASP relaxed ten defect structures with PBEsol, and then, with r²SCAN+rVV10, the best at each charge that the defect held. A relaxation stops, often at its first step in the second functional, once it is predicted to gain under 4 meV more in the first or 8 meV in the second, and that gain is counted. One that runs out of steps may have up to 50 meV left. The size correction (after Kumagai and Oba) uses a static permittivity of 12.0. Of two sites it is on the one that is lowest at a charge of +2, by 0.44 eV in PBEsol. Its other charges were started only there, and on another site its levels may differ.", "VASP then ran HSE06 on three of the defect's structures and on the perfect cell, with the atoms held. Those are the states that were stable in r²SCAN or might become so, and the hybrid hasn't tested any other charge. The valence-band top is the perfect cell's highest level, moved by r²SCAN's step from its k-point to the true top, and the gap of 1.7 eV is HSE06's by our DFT code.", "As the Fermi level rises through the gap, the defect's charge goes from +2 to +1, then 0. (+2/+1) lies 1.11 eV above the valence-band top and 0.59 eV below the conduction-band bottom. (+1/0) lies 1.31 eV above the valence-band top and 0.39 eV below the conduction-band bottom. No negative state was found to be stable in the gap.", "Counting from the valence-band top, the study from r²SCAN+rVV10's energies, in the same gap, has (+2/+1) at 0.98 eV; (+1/0) at 1.22 eV.", "At a charge of +2, it has 4 P at 2.23 Å, where In had 4 P at 2.52 Å. At a charge of +1, with one unpaired electron and 60% of the atoms' spin on four P, it has 4 P at 2.25 to 2.31 Å, where In had 4 P at 2.52 Å. At a charge of 0, it has 4 P at 2.30 to 2.38 Å, where In had 4 P at 2.52 Å.", "No run was made at a negative charge, since the search stops where PBEsol shows no level of the defect's own for more electrons, so such a state isn't ruled out.", "The charge +1 is stable by only 0.10 eV, which is within this method's error, so it may not be stable at all."]}, "run_times": {"this_property": ["Our DFT code, r²SCAN single point, 2 runs (16 atoms): 6 s (3×3×3 k-mesh) and 10 s (5×5×5 k-mesh) on 4 vCPUs (AMD EPYC).", "Our DFT code, r²SCAN single point with band energies, 3 runs (16 atoms): from 11 s (3×3×3 k-mesh, bands at 2 k-points) to 17 s (4×4×4 k-mesh, bands at 4 k-points) on 4 vCPUs (AMD EPYC), summing to 42 s.", "Our DFT code, HSE06 single point (16 atoms, 4×4×4 k-mesh): 47 s on 16 vCPUs (AMD EPYC).", "Our DFT code, r²SCAN DFPT Γ-point phonons, permittivity and Born charges with their ground state (16 atoms, 4×4×4 k-mesh, 4×4×4 k-mesh for the density and further k-points of its own for the field's response): 74 s on 16 vCPUs (AMD EPYC).", "pydefect, finite-size charge corrections, 9 runs: 2 to 3 s each on 4 vCPUs, summing to 20 s.", "Its runs, timed or not, include those on the perfect crystal, and the semilocal search for the defect's structures."]}}